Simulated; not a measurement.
{"formula": "CaAg", "space_group": "Pnma", "property": "orbital make-up of the electronic states", "method": {"name": "r²SCAN, with Löwdin's projections of the states", "program": "our DFT code", "known_error": "In our tests on 61 crystals, our DFT code and VASP agreed within 0.05 eV on a centre and 1 point on a share nine times in ten, but another choice of orbitals often changes a share by 10 to 60% of itself, and typically moves a centre by 0.1 eV, or by 0.3 for an early metal's d and 0.7 for a metal's p."}, "notes": ["Our DFT code projects the states on free atoms' orbitals, made orthogonal by Löwdin's method, and our own script averages over energy, so counts and shares are approximate.", "A shell's centre is the mean energy of the middle 80% of its filled states, over all its element's atoms, and its marks are the means around their 10% and 90% points. Its count includes its share of the bonds, so a formally empty shell has one too.", "Energies are from the Fermi level, and states are counted down to −12 eV. A shell may have gaps between its marks, so its centre is a mean and needn't be a level. Weight in a distant band can pull a mark far out, and the centre too.", "Densities of states are of both spins, and are converged to about 5%, except beside narrow peaks and in dips. Those at the Fermi level are averaged over about 0.1 eV, so beside a steep edge they take in its tail.", "The empty d shell of Ca is projected on for the shares, and not for the counts.", "The d shell of Ca is wide enough to take in part of the neighbours' states, so its weight at the Fermi level can be too high."], "caution": "Some of these results are doubtful; see the notes after them.", "values": {"filled_shells": {"Ag 4d": {"electrons_per_atom": 9.9, "centre_eV": -5.12, "lower_mark_eV": -5.7, "upper_mark_eV": -4.5}}, "states_at_the_fermi_level_per_eV_per_atom": 0.53, "mean_states_per_eV_per_atom_in_ranges_from_the_fermi_level": {"−1.5 to 0 eV": 0.36, "−0.3 to 0 eV": 0.49, "0 to 0.3 eV": 0.57, "0 to 1.5 eV": 0.73}, "shares_at_the_fermi_level_percent": {"Ca 3d": 45, "Ag 4d": 2, "the rest": 53}, "states_at_the_fermi_level_per_eV_per_atom_of_its_element": {"Ca 3d": 0.47, "Ag 4d": 0.025}}, "structure": {"cell": {"a": 7.678, "b": 4.636, "c": 6.01}, "sites": [["Ca", "4c", 0.1795, 0.25, 0.1333], ["Ag", "4c", 0.0354, 0.25, 0.6301]], "relaxed_in": "r²SCAN", "starting_structure": "a calculated one from the Alexandria database"}, "ground_state": {"method": "r²SCAN", "program": "our DFT code", "energy_above_hull_meV_per_atom": 0, "magnetic_order": "none"}, "notes_on_the_results": {"notes": ["Within 1.5 eV of the Fermi level the density of states, per eV and atom and averaged over about 0.1 eV, is highest (0.92) at +0.90 eV. Within 1.5 eV of the Fermi level it is lowest (0.20) at −1.30 eV.", "The rest of the states lies in shells that aren't named, such as most elements' outer s, or in no orbital, as between the atoms. At the Fermi level it is so large that the named shells are a poor description. Most metals' empty p shells aren't projected on, so their neighbours' counts and shares take in part of that weight."]}, "run_times": {"this_property": ["Our DFT code, r²SCAN single point with density of states, 2 runs (8 atoms, 240 k-points, 1,386-point k-mesh for the density of states): 18 to 24 s each on 16 vCPUs (AMD EPYC).", "Of these, the runs added for the analysis of the shells (methods run: r²SCAN) used 6.4 vCPU-minutes.", "Of these, the runs added for the analysis of the Fermi level (methods run: r²SCAN) used 4.8 vCPU-minutes.", "A calculation may also rest on runs that weren't added for it."]}}